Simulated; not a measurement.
{"formula": "Ni2HfGa", "space_group": "Fm-3m", "property": "relaxed structure and ground state", "method": {"name": "AM05", "program": "VASP 6.6.1", "in_general": "The crystal is relaxed with density functional theory in VASP, a plane-wave PAW code, using AM05, a GGA functional, with spin. DFT starts from a learned potential's guess (PET-MAD or PET-OMat) where that lies near the starting structure, and from the starting structure too where the guess goes far. A few collinear magnetic orders are tried wherever a moment survives, and the relaxation keeps the starting symmetry unless such an order lowers it. All this is at 0 K, for perfectly ordered crystals, without zero-point energy, spin–orbit coupling, a Hubbard U or long-range dispersion forces. VASP gives the energies, forces and stresses, and our own optimiser moves the atoms and the cell, with the stress corrected for the finite cutoff."}, "values": {"volume_Å3_per_atom": 13.46, "density_g_per_cm3": 11.28, "formation_energy_eV_per_atom": -0.595, "band_gap_eV": 0.0, "magnetic_order": "none"}, "structure": {"cell": {"a": 5.994}, "sites": [["Ni", "8c", 0.25, 0.25, 0.25], ["Hf", "4a", 0, 0, 0], ["Ga", "4b", 0.5, 0.5, 0.5]], "relaxed_in": "AM05", "starting_structure": "a measured one from the Crystallography Open Database", "before_relaxation": {"space_group": "Fm-3m", "cell": {"a": 6.045}, "sites": [["Ni", "8c", 0.25, 0.25, 0.25], ["Hf", "4a", 0, 0, 0], ["Ga", "4b", 0.5, 0.5, 0.5]]}}, "measured": ["Measured at an unlisted temperature: a = 6.045 Å (Materials Letters 1, 90, 1983; COD 1523077). The relaxed volume is 2.5% smaller."], "notes_on_the_results": {"notes": ["Relaxed Ni₂HfGa: space group Fm-3m, 4 atoms in the primitive cell, 13.46 Å³ per atom, 11.28 g/cm³", "Neighbours: Ni has 4 Ga at 2.60 Å, 4 Hf at 2.60 Å and 6 Ni at 3.00 Å. Hf has 8 Ni at 2.60 Å and 6 Ga at 3.00 Å. Ga has 8 Ni at 2.60 Å and 6 Hf at 3.00 Å.", "Formation energy: −0.595 eV per atom, from ferromagnetic fcc Ni (space group Fm-3m), hcp Hf (space group P6_3/mmc) and α-Ga (space group Cmce).", "Magnetism: no moments. No lower state came from starting with parallel spins.", "Band gap (AM05): none, so it is a metal. The density of states at the Fermi level, averaged over about 0.1 eV, is 0.71 per eV per atom."]}, "run_times": {"this_calculation": ["VASP, AM05 single point, 3 runs (4 atoms, light settings): from 16 s (432 k-points) to 25 s (432 k-points, spin-polarised) on 16 vCPUs (AMD EPYC), summing to 62 s.", "The learned potential PET-OMat, finite-difference Hessian to precondition DFT's relaxation, 2 runs (4 atoms): 9 to 10 s each on 4 vCPUs (AMD EPYC).", "VASP, AM05 relaxation, 2 runs (4 atoms): 41 s (7×7×7 k-mesh, 2 steps) and 83 s (2,000 k-points, 3 steps) on 16 vCPUs (AMD EPYC).", "VASP, AM05 single point with band energies (4 atoms, 9×9×9 k-mesh, bands at 83 k-points): 32 s on 16 vCPUs (AMD EPYC).", "Together these used 59 vCPU-minutes."]}}